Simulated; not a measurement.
{"formula": "Mn3SnN", "space_group": "Pm-3m", "property": "relaxed structure and formation energy", "method": {"name": "r²SCAN", "program": "dft", "known_error": "On magnetic metals in our tests, it missed measured formation enthalpies by 0.08 eV per atom and volumes by 2% on average. Its competing phases and elements may have used one too. Put on one zero, their energies agreed within 0.13 meV per atom in nine of ten, but about one magnetic run in fifty ended in another state."}, "notes": ["A learned potential took the relaxation's first steps, and DFT finished it. No distortion of lower symmetry was looked for, except any that an order of spins or orbitals brings, so the crystal may be unstable against one.", "The values with spin–orbit coupling rest on a further run, with no atom moved and the spins started along c. All the others leave it out.", "The hull is built from a list of measured and predicted phases of these elements, in the same method. Most of those were relaxed by a learned potential and then loosely by DFT, which in a few left the potential's cell as it was.", "In our tests the cohesive energies of 22 transition metals missed by 0.4 eV per atom on average, and a compound carries its elements' errors in proportion.", "The states at the Fermi level are averaged over about 0.1 eV.", "Our list of phases has no other structure of this formula, so none was compared.", "A non-collinear magnetic order, of which none was calculated, may be lower.", "r²SCAN can give a metal moments that are too large, or that the real one lacks, and can choose the wrong order.", "r²SCAN's large moments on Mn made several metals' volumes over 5% too large in our tests."], "caution": "Some of these results are doubtful; see the notes after them.", "structure": {"cell": {"a": 4.087}, "sites": [["Mn", "3c", 0, 0.5, 0.5], ["Sn", "1a", 0, 0, 0], ["N", "1b", 0.5, 0.5, 0.5]], "relaxed_in": "r²SCAN", "before_relaxation": {"source": "a calculated one from the Materials Project", "space_group": "Pm-3m", "cell": {"a": 3.879}, "sites": [["Mn", "3c", 0, 0.5, 0.5], ["Sn", "1a", 0, 0, 0], ["N", "1b", 0.5, 0.5, 0.5]]}}, "values": {"formation_energy_eV_per_atom": -0.331, "energy_above_hull_meV_per_atom": 0, "cohesive_energy_eV_per_atom": 3.88, "band_gap_eV": 0.0, "states_at_fermi_level_per_eV_per_atom": 0.32, "unenhanced_sommerfeld_coefficient_mJ_per_K2_per_mol_of_atoms": 0.75, "density_g_per_cm3": 7.24, "volume_Å3_per_atom": 13.65, "magnetic_order": "antiferromagnetic", "kind_of_order_is_decided_in_this_method": false, "net_moment_μB_per_formula_unit": 0.0, "formation_energy_with_spin_orbit_eV_per_atom": -0.331, "band_gap_with_spin_orbit_eV": 0.0, "states_at_fermi_level_with_spin_orbit_per_eV_per_atom": 0.33, "dimensions_of_bonding": 3, "is_polar": false, "nearest_neighbours_Å": {"Mn–N": 2.04, "Mn–Sn": 2.89}, "neighbours": {"Mn": "2 N at 2.04 Å (180° apart), 8 Mn at 2.89 Å and 4 Sn at 2.89 Å", "Sn": "12 Mn at 2.89 Å [cuboctahedron]", "N": "6 Mn at 2.04 Å [NMn₆ octahedron]"}, "lowest_mixture_of_other_formulas": [{"formula": "Mn3N2", "space_group": "I4/mmm", "share_of_atoms": 0.5, "formation_energy_eV_per_atom": -0.585, "structure_is_from": "the Materials Project"}, {"formula": "Mn3Sn2", "space_group": "Pnma", "share_of_atoms": 0.5, "formation_energy_eV_per_atom": -0.062, "structure_is_from": "the Materials Project"}], "energy_above_that_mixture_meV_per_atom": -8}, "measured": ["Measured at an unlisted temperature: a = 4.060 Å (Nardin et al., Comptes Rendus Hebdomadaires des Seances de l'Academie des Sciences, Serie C, Sciences Chimiques 274, 2168, 1972; COD 1009050). The relaxed volume is 2.0% larger.", "The measured Néel temperature is 475 K, below which the lattice is tetragonally distorted, by neutron diffraction, on a powder (quoted by Rimmler, thesis, 2024).", "Measured: saturation moment per atom 0.396 μB (perovskite, ferromagnetic, per Mn atom)."], "notes_on_the_results": {"notes": ["The formation energy is relative to antiferromagnetic δ-Mn (lower in r²SCAN than its usual form), grey Sn and N₂ molecules.", "The relaxed crystal is itself among the listed phases, one from the Materials Project, and the Materials Project or the COD lists a sample in its space group.", "The magnetic order is undecided, since the lowest states are too close to rank with confidence.", "In its magnetic order, a distortion strains the crystal by up to 2.7%, which is averaged out in the structure that is given."]}, "run_times": {"relaxation_and_ground_state": ["r²SCAN single point, 11 runs (spin-polarised): from 4 s (5 atoms, 128 k-points) to 18 s (10 atoms, 432 k-points, light settings) on 4 vCPUs (AMD EPYC), summing to 1.9 min.", "r²SCAN single point, 2 runs (10 atoms, spin-polarised): 7 s (7×7×7 k-mesh, light settings) and 9 s (9×9×9 k-mesh) on 16 vCPUs (AMD EPYC).", "r²SCAN relaxation (5 atoms, 686 k-points, spin-polarised, 6 steps): 10 s on 4 vCPUs (AMD EPYC).", "r²SCAN relaxation, 2 runs (spin-polarised): 7 s (10 atoms, 7×7×7 k-mesh, 6 steps) and 8 s (5 atoms, 9×9×9 k-mesh, 5 steps) on 16 vCPUs (AMD EPYC).", "r²SCAN single point with band energies (10 atoms, 9×9×9 k-mesh, bands at 189 k-points, spin-polarised): 13 s on 16 vCPUs (AMD EPYC).", "r²SCAN single point with density of states (10 atoms, 5×5×5 k-mesh, 10×10×10 k-mesh for the density of states, spin-polarised): 7 s on 16 vCPUs (AMD EPYC).", "r²SCAN+SOC single point with density of states (10 atoms, 5×5×5 k-mesh, 10×10×10 k-mesh for the density of states): 2.4 min on 16 vCPUs (AMD EPYC).", "Together these used 60 vCPU-minutes."]}}